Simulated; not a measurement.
{"formula": "V12W3Mo", "space_group": "P4/mmm", "property": "electric field gradients and quadrupole couplings", "method": {"name": "r²SCAN", "program": "dft", "known_error": "In our tests on 74 crystals, none a known magnet or with a U, 83 quadrupole couplings lay typically 10% from the measured ones, but small ones can be far off, and in four salts with nearly degenerate d orbitals Fe's Mössbauer splittings were mostly 1.6 to 3 times too large."}, "notes": ["Spin–orbit coupling is left out, which can move the gradients at and beside W. In our tests it moved some heavy elements' by next to nothing, and Bi's in Bi₂Se₃ by over half.", "The gradients are those of the magnetic state, whose order, uneven filling of the orbitals or slight distortion can give a site a gradient or an asymmetry that the structure's symmetry forbids. An NQR line leaves out the hyperfine field of that order, which would split it.", "The remaining notes are on the crystal's structure and ground state.", "r²SCAN can give a metal moments that are too large, or that the real one lacks, and can choose the wrong order."], "caution": "Some of these results are doubtful; see the notes after them.", "structure": {"cell": {"a": 4.286, "c": 12.144}, "sites": [["V", "1a", 0, 0, 0], ["V", "1b", 0, 0, 0.5], ["V", "2g", 0, 0, 0.2513], ["V", "4i", 0, 0.5, 0.1259], ["V", "4i", 0, 0.5, 0.3751], ["W", "1c", 0.5, 0.5, 0], ["W", "2h", 0.5, 0.5, 0.2496], ["Mo", "1d", 0.5, 0.5, 0.5]], "relaxed_in": "r²SCAN", "starting_structure": "a calculated one from the Alexandria database"}, "values": {"sites": null}, "ground_state": {"method": "r²SCAN", "program": "dft", "energy_above_hull_meV_per_atom": 15, "magnetic_order": "ferromagnetic", "kind_of_order_is_decided_in_this_method": false}, "notes_on_the_results": {"notes": ["The gradients are for atoms at rest. Vzz is the tensor's principal value of largest size, in 10²¹ V/m², and η its asymmetry. C_Q is the size of eQVzz/h, for ⁵¹V, which has spin 7/2 and Q = −52 mb (Stone, IAEA, INDC(NDS)-0833, 2021). A site's number counts its element's sites in the structure's order. None is given as a value, since a gradient at V didn't settle.", "At V1, Vzz = +0.58 along c and η = 0, so ⁵¹V has C_Q = 0.730 MHz and its highest NQR line at 0.157 MHz. A coarser mesh of k-points changes it by 11%.", "The gradient at V2 didn't settle, since its Vzz of about +0.08 changes by 0.08 on a coarser mesh of k-points.", "At V3, Vzz = +0.66 along c and η = 0, so ⁵¹V has C_Q = 0.831 MHz and its highest NQR line at 0.178 MHz. A coarser mesh of k-points changes it by 14%.", "At V4, Vzz = −1.98 at right angles to c and η = 0.83, so ⁵¹V has C_Q = 2.50 MHz and its highest NQR line at 0.495 MHz.", "At V5, Vzz = −1.44 at right angles to c and η = 0.80, so ⁵¹V has C_Q = 1.81 MHz and its highest NQR line at 0.361 MHz.", "By Löwdin's projections, V3's d orbitals hold 3.97 electrons, and dxy + dx²−y² − (dxz + dyz)/2 − dz² is +0.01, with z along the axis of Vzz; V4's d orbitals hold 4.00 electrons, and dxy + dx²−y² − (dxz + dyz)/2 − dz² is −0.04, with z along the axis of Vzz; V5's d orbitals hold 3.99 electrons, and dxy + dx²−y² − (dxz + dyz)/2 − dz² is −0.01, with z along the axis of Vzz. These counts move charge from anions to cations, so they compare only between sites with like neighbours, and to about 0.03 electron. A positive imbalance makes Vzz more positive, but uneven p orbitals, which aren't counted, often outweigh it.", "Vzz at other sites: W1 −3.36, W2 −2.64, Mo −1.61.", "At another element's site that isn't called unsure, a coarser mesh of k-points may change the gradient by up to a quarter, or by 0.04 × 10²¹ V/m² where it is small.", "The remaining notes are on the crystal's structure and ground state.", "The magnetic order is undecided, since the lowest states are too close to rank with confidence."]}, "run_times": {"this_property": ["r²SCAN single point with electric field gradients, 2 runs (16 atoms, spin-polarised): 43 s (384 k-points) and 2.5 min (864 k-points) on 16 vCPUs (AMD EPYC).", "r²SCAN single point (16 atoms, 972 k-points, spin-polarised): 90 s on 16 vCPUs (AMD EPYC).", "Together these used 76 vCPU-minutes."]}}